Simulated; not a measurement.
{"formula": "Tb2Ni2Sn", "space_group": "Immm", "property": "plasma frequency and Fermi velocity", "method": {"name": "r²SCAN", "program": "Our DFT code and BoltzTraP2 26.3.1", "known_error": "In our tests on 28 metals, its plasma frequencies missed the measured ones by 13% in the median and were mostly too high, most of all in the magnets Fe and FeSn, at 1.7 and 2.6 times the measured."}, "notes": ["BoltzTraP2 interpolated the bands from 320 irreducible k-points. The sums over the Fermi surface are at 300 K, without spin–orbit coupling. The plasma frequency is Drude's, unscreened. All electrons are taken to have one mean free path λ, which isn't calculated. Correlations that make electrons heavier are left out.", "The remaining notes are on the crystal's structure and ground state.", "Tb is calculated as trivalent, with its 4f electrons held in the core, so their moment and levels are left out. Its PAW file is pslibrary's, regenerated with an added f projector that was set by agreement with VASP.", "The ground state's values with spin–orbit coupling are our DFT code's without it, plus the changes that VASP finds in r²SCAN, since our DFT code can't add it with our PAW files that hold 4f electrons in the core."], "structure": {"cell": {"a": 4.27, "b": 5.601, "c": 8.283}, "sites": [["Tb", "4i", 0, 0, 0.2975], ["Ni", "4g", 0, 0.2882, 0], ["Sn", "2b", 0, 0.5, 0.5]], "relaxed_in": "r²SCAN", "starting_structure": "a calculated one from the Materials Project"}, "values": {"plasma_frequency_eV": 3.52, "rms_fermi_velocity_1e5_m_per_s": 3.86, "resistivity_times_mean_free_path_1e-16_ohm_m2": 16.6, "lowest_plasma_frequency_eV": 2.93, "highest_plasma_frequency_eV": 3.85, "resistivity_times_mean_free_path_along_best_axis_1e-16_ohm_m2": 14.7, "resistivity_times_mean_free_path_along_worst_axis_1e-16_ohm_m2": 22.1}, "ground_state": {"method": "r²SCAN", "program": "our DFT code", "energy_above_hull_meV_per_atom": 12, "magnetic_order_without_4f_moments": "none"}, "notes_on_the_results": {"notes": ["The plasma frequency is 3.85 eV along a, 3.71 along c and 2.93 along b, with a root mean square of 3.52. On their own k-mesh, these sums have 0.63 states per eV and atom at the Fermi level.", "The resistivity times λ is 14.7 × 10⁻¹⁶ Ω m² along c, 14.8 along a and 22.1 along b, with a harmonic mean of 16.6."]}, "run_times": {"this_property": ["Our DFT code, r²SCAN single point with band energies, 3 runs (5 atoms, 576 k-points): from 20 s (bands at 132 k-points) to 27 s (bands at 320 k-points) on 4 vCPUs (AMD EPYC), summing to 67 s.", "BoltzTraP2, band interpolation and Boltzmann transport, 2 runs (5 atoms): 4 s (5 bands, 320 irreducible k-points) and 5 s (4 bands, 132 irreducible k-points) on 4 vCPUs (AMD EPYC).", "Together these used 5.1 vCPU-minutes."]}}